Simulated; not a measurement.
{"formula": "IrP3O9", "space_group": "P-1", "property": "band gap under pressure", "method": {"name": "r²SCAN, from cells of slightly less and more volume with the shape and atoms relaxed, at 0 K", "program": "dft", "known_error": "In our tests of r²SCAN on nine mostly stiff crystals without moments, the gap's dE/d ln V was on average 1.0 eV from the measured one and its dE/dP 7 meV per GPa, though a soft crystal's error per GPa can be many times that."}, "notes": ["The slopes leave out spin–orbit coupling, which can change them.", "The remaining notes are on the crystal's structure and ground state.", "In our tests on compounds of Rh, Ir, Pd, Pt or Au with oxygen or a halogen, the gap in r²SCAN was typically 30 to 50% narrower than HSE06's, which may itself be too wide.", "With spin–orbit coupling a gap in r²SCAN is usually too narrow, so it needn't be nearer the real one than the gap without."], "caution": "Some of these results are doubtful; see the notes after them.", "values": {"gap_slope_with_pressure_meV_per_GPa": 20.9, "gap_slope_with_log_volume_eV": -0.47, "least_direct_gap_slope_with_log_volume_eV": -0.16, "hydrostatic_bulk_modulus_GPa": 22.7}, "structure": {"cell": {"a": 5.012, "b": 7.053, "c": 10.382, "alpha": 98.48, "beta": 92.13, "gamma": 92.15}, "sites": [["Ir", "1a", 0, 0, 0], ["Ir", "1g", 0, 0.5, 0.5], ["P", "2i", 0.2363, 0.3076, 0.2303], ["P", "2i", 0.4767, 0.0478, 0.8202], ["P", "2i", 0.4997, 0.3349, 0.6411], ["O", "2i", 0.0858, 0.2925, 0.3505], ["O", "2i", 0.0904, 0.2688, 0.1003], ["O", "2i", 0.1873, 0.0789, 0.8429], ["O", "2i", 0.2042, 0.3538, 0.6254], ["O", "2i", 0.3297, 0.8779, 0.0689], ["O", "2i", 0.3385, 0.6613, 0.4769], ["O", "2i", 0.3807, 0.5133, 0.2387], ["O", "2i", 0.452, 0.8608, 0.3062], ["O", "2i", 0.485, 0.1721, 0.2305]], "relaxed_in": "r²SCAN", "starting_structure": "a calculated one from the Materials Project"}, "ground_state": {"method": "r²SCAN", "program": "dft", "energy_above_hull_meV_per_atom": 0, "band_gap_eV": 2.77, "band_gap_with_spin_orbit_eV": 2.62, "magnetic_order": "none"}, "notes_on_the_results": {"notes": ["With 2% less and more volume (steps of 0.02 in ln V), and the shape and atoms relaxed, the pressure changes by +0.47 and −0.44 GPa, which is a bulk modulus of 22.7 GPa. Each 1% of volume changes a by 0.19%, b by 0.47% and c by 0.31%, and the angles too.", "The r²SCAN gap changes by +10 meV when squeezed and by −9 meV when stretched, so dE/d ln V is −0.47 eV and dE/dP is 20.9 meV per GPa.", "The least direct gap changes by +4 meV when squeezed and by −2 meV when stretched, so its dE/d ln V is −0.16 eV and its dE/dP is 6.8 meV per GPa.", "A slope of under 1 eV in the volume is within the method's error, so even its sign is unsure."]}, "run_times": {"this_property": ["r²SCAN relaxation in a fixed cell, 9 runs (26 atoms, 120 k-points): from 27 s (4 steps) to 57 s (6 steps) on 16 vCPUs (AMD EPYC), summing to 6.5 min.", "r²SCAN single point with band energies, 3 runs (26 atoms, 30 k-points): from 10 s (bands at 38 k-points) to 14 s (bands at 75 k-points) on 16 vCPUs (AMD EPYC), summing to 38 s.", "Together these used 1.9 vCPU-hours."]}}